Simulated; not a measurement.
{"title": "Infrared bands before and after a step. β-hydride elimination, on α-cristobalite SiO₂(101) with 4.9 single silanols per nm²: first HfCp(NMe₂)₃ binds at O–H and loses NMe₂ as HNMe₂; and in this step the grafted group's NMe₂ gives a hydrogen to the central atom and leaves", "sort": "β-hydride elimination", "process": "Steps of this sort occur in a precursor's thermal decomposition, as in chemical vapour deposition. These molecules and this surface are one of many combinations that were calculated for comparison, and need not be a working process.", "equation": "O–Hf(C₅H₅)(NMe₂)₂* → O–HfH(C₅H₅)(NMe₂)* + MeN=CH₂", "notation": "A star marks what is bound to the surface. The atoms before a grafted atom count the surface's hydrogens that its ligands have taken, and it may be bonded to more. Cp is cyclopentadienyl and NMe₂ is dimethylamido.", "surface": "α-cristobalite SiO₂(101) with 4.9 single silanols per nm², carrying the product of O–H* + HfCp(NMe₂)₃ → O–Hf(C₅H₅)(NMe₂)₂* + HNMe₂. Its Hf atom is bonded to one O of the face's own", "molecules": ["HfCp(NMe₂)₃, (cyclopentadienyl)tris(dimethylamido)hafnium"], "series": [{"series": "on α-cristobalite SiO₂(101) with 4.9 single silanols per nm²: first M(C₅H₅)(NMe₂)₃ binds at O–H and loses NMe₂ as HNMe₂; and in this step the grafted group's NMe₂ gives a hydrogen to the central atom and leaves", "what_changes": "the central atom M", "here": "Hf"}, {"series": "on α-cristobalite SiO₂(101) with 4.9 single silanols per nm²: first a precursor of Hf binds at O–H and loses NMe₂ as HNMe₂; and in this step the grafted group's NMe₂ gives a hydrogen to the central atom and leaves", "what_changes": "the rest of the precursor", "here": "HfCp(NMe₂)₃"}], "method": {"structures": "The slab was cut from the bulk crystal, with two sheets of tetrahedra. Its lowest layers are held at the bulk's places, and their cut bonds are capped with H. Its top was annealed with the learned potential PET-MAD-S 1.6, and r²SCAN+rVV10 then chose among several forms. The cell has r²SCAN+rVV10's own lattice constants. A learned potential (or in a few steps a rule) proposed the step's product, and r²SCAN+rVV10 in our DFT code relaxed it and the surface before the step. Lower forms may exist. The periodic cell is 12.86 by 12.86 Å at 99°, with about 10 Å of vacuum along z. For this record each method relaxed all but the 40 held atoms again, in that same cell, by our quasi-Newton optimiser on VASP's forces, to 0.015 eV/Å unless a doubt says otherwise.", "dft": "Plane-wave PAW DFT in VASP 6.6.1, with a cutoff of 520 eV, the Γ point alone, Gaussian smearing of 0.01 eV, a dipole correction, and no spin unless a note says so. A value is r²SCAN+rVV10's unless it names another method.", "vibrations": "Each method's force constants are from central differences of its forces, at ±0.03 Å, or ±0.015 Å for an H on C, N, O, F or another H. Only the atoms whose positions are listed move: the added and the reacting groups, some other groups whose bond to H the step stretches, shortens or turns, and some of the atoms that hold them. The others are held in place, and atoms that a translation of the slab relates share their constants.", "bands": "A band gathers nearby modes with one assignment, and gives their summed intensity and their mean wavenumber, weighted by the intensities of r²SCAN+rVV10's modes. Another method's modes, and those with every moving H replaced by D, are matched by overlap, and left out where that is poor. Modes under 300 cm⁻¹ aren't given, nor the slab's own, nor most that are dark because like groups move out of phase. A band's coupling is the kinetic energy that the held neighbours would have as free masses, as a share of its own. It's stated from 4%, where the band is less sure, and the band is left out from 8%, or from 30% for a ligand's own motion. Some that are given still lie among the slab's own phonons, and would mix with them.", "assignments": "Our code makes the assignments, by each bond's share of the potential energy and the bends' kinetic energies. Shares are rough for bends, and for bonds in a ring or a bridge, so a name with a share under half is unsure too. “On” lists a group's bonded neighbours, and a dash says nothing of a bond's order. Symmetric and antisymmetric compare a bridge's bonds to like atoms, and otherwise the like bonds of the atom that is named first. A skeletal bend changes the directions of the named atom's bonds to heavy atoms. Its share is scaled down above 1100 cm⁻¹, where such motion is mostly recoil. A group is called hydrogen-bonded if its H points towards a C, N, O or F within 2.2 Å, and weakly so within 2.6 Å. Those limits are 2.3 and 2.9 Å for a heavier chalcogen or halogen, and 1.8 and 2.05 Å for a hydride. A force constant is the Cartesian one between the bond's two atoms, along the bond, and not a valence one.", "intensities": "An intensity is the usual double-harmonic one, per mole of cells, for only the named directions of the field. The normal one is from the slope of the whole cell's dipole, so it includes the slab's screening, and is that for a field in the vacuum. That slope is found from the forces in fields of ±0.1 V/Å in PBEsol, and otherwise from the displacements. The in-plane one sums both directions, from PBEsol's Born charges by perturbation theory, with no dipole correction. These are rough on so few k-points, and what their sum misses zero by is taken off the slab's own heavy atoms. ", "anharmonicity": "“With anharmonicity” is an estimate for stretches of H, which takes each bond as a Morse oscillator whose exponent is from DFT's forces at ±0.06 Å, with one exponent for all of a carbon's H. It's rough for hydrogen-bonded groups."}, "known_errors": ["Against 27 measured bands of groups on oxides and nitrides, mostly as powders or films, r²SCAN+rVV10's wavenumbers (with anharmonicity for stretches of H, and otherwise harmonic) are a median 1.5% off, or 27 cm⁻¹, with 11 too high. 25 are within 6%, and the worst is 9% off. Of 24 differences of 20 cm⁻¹ or more between like bands, 19 have the right sign, and their median error is 60%. 2 more measured bands couldn't be matched with a calculated one. 1 hadn't finished, and couldn't turn the verdict. That missed our marks, which were a median of 2.5%, nine in ten within 6%, four signs in five, and differences to 50%.", "Intensities weren't checked on surfaces. In 21 measured bands of 8 small gases, r²SCAN+rVV10's are a median 18% off, and lie between 0.7 and 1.6 times the measured ones, which are themselves unsure by 10 to 20%.", "The former's intensities of over 10 km/mol changed by a median of under 1% (at most 87%).", "The former's intensities of over 10 km/mol changed by a median 3% (at most 25%).", "Wavenumbers are unscaled, and are for this one structure at rest, with its periodic images moving in phase. Overtones, Fermi resonances, line widths, temperature, other conformers and sites, and coupling to groups that are held are all left out."], "before_the_step": {"moving_atoms": "HfSi₃C₉H₁₉N₂O₃", "modes_given": "72 of 111", "bands": [{"assignment": "O–H stretch of hydrogen-bonded OH on Si", "at": "O100", "modes": 1, "harmonic_per_cm": {"r²SCAN+rVV10": 3538, "rev-vdW-DF2": 3344, "PBEsol": 3121}, "with_anharmonicity_per_cm": 3316, "harmonic_with_D_per_cm": 2578, "bond_Å": {"r²SCAN+rVV10": 0.976, "rev-vdW-DF2": 0.991, "PBEsol": 1.005}, "force_constant_eV_per_Å2": 43.5, "hydrogen_bond": "2.04 Å from H to O"}, {"assignment": "C–H stretch of CH on two C and Hf", "at": "C113 C114 C115 C116 C117", "modes": 5, "harmonic_per_cm": {"r²SCAN+rVV10": 3227, "rev-vdW-DF2": 3145, "PBEsol": 3145}, "range_per_cm": [3202, 3233], "with_anharmonicity_per_cm": 3102, "harmonic_with_D_per_cm": 2397, "normal_intensity_km_per_mol": {"r²SCAN+rVV10": 5.0, "rev-vdW-DF2": 4.7, "PBEsol": 9.0}, "in_plane_intensity_km_per_mol": {"PBEsol": 21}, "bond_Å": {"r²SCAN+rVV10": 1.081, "rev-vdW-DF2": 1.089, "PBEsol": 1.092}, "force_constant_eV_per_Å2": 33.6}, {"assignment": "antisymmetric C–H stretch of CH₃ on N", "at": "C123 C125 C132", "modes": 3, "harmonic_per_cm": {"r²SCAN+rVV10": 3099, "rev-vdW-DF2": 3018, "PBEsol": 3026}, "range_per_cm": [3086, 3109], "by_field_per_cm": {"normal": 3108, "in_plane": 3097}, "with_anharmonicity_per_cm": 2966, "harmonic_with_D_per_cm": 2292, "normal_intensity_km_per_mol": {"r²SCAN+rVV10": 5.0, "rev-vdW-DF2": 4.8, "PBEsol": 4.9}, "in_plane_intensity_km_per_mol": {"PBEsol": 32}, "bond_Å": {"r²SCAN+rVV10": 1.092, "rev-vdW-DF2": 1.101, "PBEsol": 1.103}, "force_constant_eV_per_Å2": 29.9}, {"assignment": "antisymmetric C–H stretch of CH₃ on N", "at": "C123 C125 C132 C134", "modes": 5, "harmonic_per_cm": {"r²SCAN+rVV10": 3005, "rev-vdW-DF2": 2922, "PBEsol": 2943}, "range_per_cm": [2991, 3038], "by_field_per_cm": {"normal": 2995, "in_plane": 3009}, "with_anharmonicity_per_cm": 2873, "harmonic_with_D_per_cm": 2225, "normal_intensity_km_per_mol": {"r²SCAN+rVV10": 48, "rev-vdW-DF2": 42, "PBEsol": 30}, "in_plane_intensity_km_per_mol": {"PBEsol": 130}, "bond_Å": {"r²SCAN+rVV10": 1.1, "rev-vdW-DF2": 1.108, "PBEsol": 1.11}, "force_constant_eV_per_Å2": 27.9}, {"assignment": "symmetric C–H stretch of CH₃ on N", "at": "C123 C125 C132 C134", "modes": 4, "harmonic_per_cm": {"r²SCAN+rVV10": 2950, "rev-vdW-DF2": 2871, "PBEsol": 2887}, "range_per_cm": [2946, 2952], "with_anharmonicity_per_cm": 2819, "harmonic_with_D_per_cm": 2120, "normal_intensity_km_per_mol": {"r²SCAN+rVV10": 41, "rev-vdW-DF2": 45, "PBEsol": 40}, "in_plane_intensity_km_per_mol": {"PBEsol": 210}, "bond_Å": {"r²SCAN+rVV10": 1.1, "rev-vdW-DF2": 1.109, "PBEsol": 1.11}, "force_constant_eV_per_Å2": 27.8}, {"assignment": "O–H stretch of hydrogen-bonded OH on Si", "at": "O105", "modes": 1, "harmonic_per_cm": {"r²SCAN+rVV10": 2596, "rev-vdW-DF2": 2405, "PBEsol": 1559}, "harmonic_with_D_per_cm": 1914, "bond_Å": {"r²SCAN+rVV10": 1.023, "rev-vdW-DF2": 1.041, "PBEsol": 1.117}, "force_constant_eV_per_Å2": 25.3, "hydrogen_bond": "1.65 Å from H to N"}, {"assignment": "antisymmetric deformation of CH₃ on N", "at": "C123 C125 C132 C134", "modes": 8, "harmonic_per_cm": {"r²SCAN+rVV10": 1482, "rev-vdW-DF2": 1438, "PBEsol": 1415}, "range_per_cm": [1439, 1518], "harmonic_with_D_per_cm": 1064, "normal_intensity_km_per_mol": {"r²SCAN+rVV10": 18, "rev-vdW-DF2": 16, "PBEsol": 43}, "in_plane_intensity_km_per_mol": {"PBEsol": 90}}, {"assignment": "bend of CH on two C and Hf", "at": "C113 C114 C115 C116 C117", "share_percent": 48, "mixed_with": "C–C stretch of CH on two C and Hf (30%)", "modes": 2, "harmonic_per_cm": {"r²SCAN+rVV10": 1466, "rev-vdW-DF2": 1427, "PBEsol": 1428}, "range_per_cm": [1462, 1469], "normal_intensity_km_per_mol": {"r²SCAN+rVV10": 2.7, "rev-vdW-DF2": 3.4, "PBEsol": 2.4}, "in_plane_intensity_km_per_mol": {"PBEsol": 5.1}}, {"assignment": "umbrella of CH₃ on N", "at": "C123 C125 C132 C134", "modes": 4, "harmonic_per_cm": {"r²SCAN+rVV10": 1444, "rev-vdW-DF2": 1405, "PBEsol": 1382}, "range_per_cm": [1426, 1459], "harmonic_with_D_per_cm": 1079, "in_plane_intensity_km_per_mol": {"PBEsol": 12}}, {"assignment": "C–C stretch of CH on two C and Hf", "at": "C114 C115 C116 C117", "share_percent": 71, "modes": 2, "harmonic_per_cm": {"r²SCAN+rVV10": 1394, "rev-vdW-DF2": 1364, "PBEsol": 1379}, "range_per_cm": [1389, 1395], "harmonic_with_D_per_cm": 1365, "normal_intensity_km_per_mol": {"r²SCAN+rVV10": 0.1, "rev-vdW-DF2": 0.1, "PBEsol": 0.4}, "in_plane_intensity_km_per_mol": {"PBEsol": 2.1}, "bond_Å": {"r²SCAN+rVV10": 1.416, "rev-vdW-DF2": 1.421, "PBEsol": 1.419}, "force_constant_eV_per_Å2": 29.0}, {"assignment": "rock of CH₃ on N", "at": "C123 C125 C132 C134", "share_percent": 64, "mixed_with": "antisymmetric deformation of CH₃ on N (16%)", "modes": 2, "harmonic_per_cm": {"r²SCAN+rVV10": 1279, "rev-vdW-DF2": 1239, "PBEsol": 1233}, "range_per_cm": [1259, 1289], "normal_intensity_km_per_mol": {"r²SCAN+rVV10": 2.3, "rev-vdW-DF2": 3.0, "PBEsol": 39}, "in_plane_intensity_km_per_mol": {"PBEsol": 44}}, {"assignment": "antisymmetric N–C stretch of CH₃ on N", "at": "C132 C134", "share_percent": 68, "mixed_with": "rock of CH₃ on N (18%)", "modes": 1, "harmonic_per_cm": {"r²SCAN+rVV10": 1177, "rev-vdW-DF2": 1149, "PBEsol": 1171}, "bond_Å": {"r²SCAN+rVV10": 1.449, "rev-vdW-DF2": 1.454, "PBEsol": 1.445}, "force_constant_eV_per_Å2": 20.3}, {"assignment": "rock of CH₃ on N", "at": "C123 C125 C132 C134", "share_percent": 76, "modes": 2, "harmonic_per_cm": {"r²SCAN+rVV10": 1159, "rev-vdW-DF2": 1128, "PBEsol": 1086}, "range_per_cm": [1147, 1159], "harmonic_with_D_per_cm": 935}, {"assignment": "C–C stretch of CH on two C and Hf", "at": "C114 C115 C116 C117", "share_percent": 47, "mixed_with": "rock of CH₃ on N (25%)", "modes": 1, "harmonic_per_cm": {"r²SCAN+rVV10": 1148, "rev-vdW-DF2": 1124, "PBEsol": 1135}, "harmonic_with_D_per_cm": 1089, "normal_intensity_km_per_mol": {"r²SCAN+rVV10": 2.0, "rev-vdW-DF2": 0.6, "PBEsol": 0.5}, "in_plane_intensity_km_per_mol": {"PBEsol": 0.2}, "bond_Å": {"r²SCAN+rVV10": 1.416, "rev-vdW-DF2": 1.421, "PBEsol": 1.419}, "force_constant_eV_per_Å2": 29.0}, {"assignment": "antisymmetric N–C stretch of CH₃ on N", "at": "C123 C125", "share_percent": 48, "mixed_with": "rock of CH₃ on N (26%)", "modes": 1, "harmonic_per_cm": {"r²SCAN+rVV10": 1131, "rev-vdW-DF2": 1108, "PBEsol": 1130}, "normal_intensity_km_per_mol": {"r²SCAN+rVV10": 4.5, "rev-vdW-DF2": 0.7, "PBEsol": 0.5}, "bond_Å": {"r²SCAN+rVV10": 1.462, "rev-vdW-DF2": 1.467, "PBEsol": 1.463}, "force_constant_eV_per_Å2": 19.1}, {"assignment": "bend of CH on two C and Hf", "at": "C113 C114 C115 C116 C117", "share_percent": 53, "mixed_with": "rock of CH₃ on N (27%)", "modes": 2, "harmonic_per_cm": {"r²SCAN+rVV10": 1090, "rev-vdW-DF2": 1057, "PBEsol": 1056}, "range_per_cm": [1084, 1093], "in_plane_intensity_km_per_mol": {"PBEsol": 11}}, {"assignment": "rock of CH₃ on N", "at": "C123 C125 C132 C134", "share_percent": 66, "modes": 4, "harmonic_per_cm": {"r²SCAN+rVV10": 1079, "rev-vdW-DF2": 1047, "PBEsol": 1035}, "range_per_cm": [1070, 1104], "by_field_per_cm": {"normal": 1081, "in_plane": 1076}, "harmonic_with_D_per_cm": 826, "in_plane_intensity_km_per_mol": {"PBEsol": 25}}, {"assignment": "Si–O stretch of O on Hf and Si", "at": "O98", "share_percent": 74, "mixed_with": "Hf–O stretch of O on Hf and Si (17%)", "modes": 1, "harmonic_per_cm": {"r²SCAN+rVV10": 1055, "rev-vdW-DF2": 1022, "PBEsol": 1017}, "harmonic_with_D_per_cm": 1052, "normal_intensity_km_per_mol": {"r²SCAN+rVV10": 340, "rev-vdW-DF2": 310, "PBEsol": 140}, "bond_Å": {"r²SCAN+rVV10": 1.598, "rev-vdW-DF2": 1.611, "PBEsol": 1.612}, "force_constant_eV_per_Å2": 27.9}, {"assignment": "bend of OH on Si", "at": "O100", "modes": 1, "harmonic_per_cm": {"r²SCAN+rVV10": 1032, "rev-vdW-DF2": 1035, "PBEsol": 1095}, "harmonic_with_D_per_cm": 786, "normal_intensity_km_per_mol": {"r²SCAN+rVV10": 1.5, "rev-vdW-DF2": 1.8, "PBEsol": 44}}, {"assignment": "bend of CH on two C and Hf", "at": "C113 C114 C115 C116 C117", "share_percent": 57, "mixed_with": "C–C stretch of CH on two C and Hf (34%)", "modes": 2, "harmonic_per_cm": {"r²SCAN+rVV10": 1032, "rev-vdW-DF2": 1006, "PBEsol": 1005}, "range_per_cm": [1030, 1046], "harmonic_with_D_per_cm": 786, "normal_intensity_km_per_mol": {"r²SCAN+rVV10": 0.3, "rev-vdW-DF2": 13, "PBEsol": 8.7}}, {"assignment": "torsion of OH on Si", "at": "O105", "share_percent": 68, "modes": 1, "harmonic_per_cm": {"r²SCAN+rVV10": 1019, "rev-vdW-DF2": 1006}, "harmonic_with_D_per_cm": 728, "normal_intensity_km_per_mol": {"r²SCAN+rVV10": 1.6, "rev-vdW-DF2": 1.8}}, {"assignment": "Si–O stretch of OH on Si", "at": "O105", "share_percent": 77, "modes": 1, "harmonic_per_cm": {"r²SCAN+rVV10": 976, "rev-vdW-DF2": 946, "PBEsol": 981}, "harmonic_with_D_per_cm": 966, "normal_intensity_km_per_mol": {"r²SCAN+rVV10": 76, "rev-vdW-DF2": 57, "PBEsol": 22}, "bond_Å": {"r²SCAN+rVV10": 1.609, "rev-vdW-DF2": 1.623, "PBEsol": 1.612}, "force_constant_eV_per_Å2": 27.8}, {"assignment": "symmetric N–C stretch of CH₃ on N", "at": "C123 C125 C134", "share_percent": 76, "modes": 2, "harmonic_per_cm": {"r²SCAN+rVV10": 947, "rev-vdW-DF2": 921, "PBEsol": 938}, "range_per_cm": [937, 963], "by_field_per_cm": {"normal": 938, "in_plane": 948}, "harmonic_with_D_per_cm": 833, "normal_intensity_km_per_mol": {"r²SCAN+rVV10": 11, "rev-vdW-DF2": 21, "PBEsol": 31}, "bond_Å": {"r²SCAN+rVV10": 1.458, "rev-vdW-DF2": 1.463, "PBEsol": 1.457}, "force_constant_eV_per_Å2": 19.3}, {"assignment": "bend of CH on two C and Hf", "at": "C113 C114 C115 C116 C117", "modes": 2, "harmonic_per_cm": {"r²SCAN+rVV10": 908, "rev-vdW-DF2": 879, "PBEsol": 878}, "range_per_cm": [907, 915], "normal_intensity_km_per_mol": {"r²SCAN+rVV10": 3.6, "rev-vdW-DF2": 0.7, "PBEsol": 0.2}, "in_plane_intensity_km_per_mol": {"PBEsol": 5.2}}, {"assignment": "Si–O stretch of OH on Si", "at": "O100", "modes": 1, "harmonic_per_cm": {"r²SCAN+rVV10": 907, "rev-vdW-DF2": 876, "PBEsol": 894}, "harmonic_with_D_per_cm": 906, "bond_Å": {"r²SCAN+rVV10": 1.634, "rev-vdW-DF2": 1.648, "PBEsol": 1.642}, "force_constant_eV_per_Å2": 25.1}, {"assignment": "skeletal bend at CH on two C and Hf", "at": "C113 C114 C115 C116", "share_percent": 56, "mixed_with": "skeletal bend at Hf on five C, two N and O (22%); bend of CH on two C and Hf (18%)", "modes": 2, "harmonic_per_cm": {"r²SCAN+rVV10": 862, "rev-vdW-DF2": 836, "PBEsol": 831}, "normal_intensity_km_per_mol": {"r²SCAN+rVV10": 0.3, "rev-vdW-DF2": 0.3, "PBEsol": 0.8}, "in_plane_intensity_km_per_mol": {"PBEsol": 2.1}}, {"assignment": "bend of CH on two C and Hf", "at": "C113 C114 C115 C116 C117", "modes": 3, "harmonic_per_cm": {"r²SCAN+rVV10": 817, "rev-vdW-DF2": 792, "PBEsol": 791}, "range_per_cm": [807, 827], "harmonic_with_D_per_cm": 633}, {"assignment": "skeletal bend at CH on two C and Hf", "at": "C113 C114 C115 C116", "share_percent": 78, "modes": 2, "harmonic_per_cm": {"r²SCAN+rVV10": 631, "rev-vdW-DF2": 608, "PBEsol": 613}, "harmonic_with_D_per_cm": 551, "normal_intensity_km_per_mol": {"r²SCAN+rVV10": 1.1, "rev-vdW-DF2": 0.3, "PBEsol": 0.3}, "in_plane_intensity_km_per_mol": {"PBEsol": 1.0}}, {"assignment": "Hf–N stretch of N on two C and Hf", "at": "N133", "share_percent": 42, "mixed_with": "rock of CH₃ on N (26%); symmetric N–C stretch of CH₃ on N (17%)", "modes": 1, "harmonic_per_cm": {"r²SCAN+rVV10": 546, "rev-vdW-DF2": 532, "PBEsol": 528}, "harmonic_with_D_per_cm": 484, "normal_intensity_km_per_mol": {"r²SCAN+rVV10": 0.1, "rev-vdW-DF2": 0.2, "PBEsol": 0.6}, "bond_Å": {"r²SCAN+rVV10": 2.011, "rev-vdW-DF2": 2.021, "PBEsol": 2.006}, "force_constant_eV_per_Å2": 19.5}, {"assignment": "Hf–N stretch of N on two C and Hf", "at": "N124", "share_percent": 38, "mixed_with": "skeletal bend at N on two C and Hf (32%)", "modes": 1, "harmonic_per_cm": {"r²SCAN+rVV10": 498, "rev-vdW-DF2": 479, "PBEsol": 462}, "harmonic_with_D_per_cm": 438, "normal_intensity_km_per_mol": {"r²SCAN+rVV10": 0.3, "rev-vdW-DF2": 0.2, "PBEsol": 0.4}, "bond_Å": {"r²SCAN+rVV10": 2.104, "rev-vdW-DF2": 2.122, "PBEsol": 2.143}, "force_constant_eV_per_Å2": 12.1}, {"assignment": "torsion of CH₃ on N", "at": "C132 C134", "share_percent": 43, "coupling_percent": 8, "modes": 3, "harmonic_per_cm": {"r²SCAN+rVV10": 321, "rev-vdW-DF2": 312, "PBEsol": 310}, "range_per_cm": [302, 346], "by_field_per_cm": {"normal": 336, "in_plane": 310}}], "strongest_left_out_for_their_coupling": ["skeletal bend at N on two C and Hf", "torsion of OH on Si"], "agreement": "rev-vdW-DF2's wavenumbers lie a mean 2.8% below r²SCAN+rVV10's, and it agrees on the order of 116 of 117 pairs of bands 20 to 200 cm⁻¹ apart. PBEsol's wavenumbers lie a mean 4.0% below r²SCAN+rVV10's, and it agrees on the order of 90 of 95 pairs of bands 20 to 200 cm⁻¹ apart."}, "after_the_step": {"moving_atoms": "HfSi₃C₇H₁₄NO₃", "modes_given": "57 of 87", "bands": [{"assignment": "O–H stretch of hydrogen-bonded OH on Si", "at": "O100", "modes": 1, "harmonic_per_cm": {"r²SCAN+rVV10": 3541, "rev-vdW-DF2": 3419, "PBEsol": 3329}, "with_anharmonicity_per_cm": 3305, "harmonic_with_D_per_cm": 2581, "bond_Å": {"r²SCAN+rVV10": 0.974, "rev-vdW-DF2": 0.985, "PBEsol": 0.992}, "force_constant_eV_per_Å2": 43.2, "hydrogen_bond": "1.75 Å from H to H"}, {"assignment": "O–H stretch of hydrogen-bonded OH on Si", "at": "O105", "modes": 1, "harmonic_per_cm": {"r²SCAN+rVV10": 3459, "rev-vdW-DF2": 3345, "PBEsol": 3248}, "with_anharmonicity_per_cm": 3210, "harmonic_with_D_per_cm": 2524, "bond_Å": {"r²SCAN+rVV10": 0.975, "rev-vdW-DF2": 0.986, "PBEsol": 0.992}, "force_constant_eV_per_Å2": 42.1, "hydrogen_bond": "1.66 Å from H to H"}, {"assignment": "C–H stretch of CH on two C and Hf", "at": "C113 C114 C115 C116 C117", "modes": 5, "harmonic_per_cm": {"r²SCAN+rVV10": 3235, "rev-vdW-DF2": 3154, "PBEsol": 3159}, "range_per_cm": [3205, 3242], "with_anharmonicity_per_cm": 3112, "harmonic_with_D_per_cm": 2402, "normal_intensity_km_per_mol": {"r²SCAN+rVV10": 2.2, "rev-vdW-DF2": 2.1, "PBEsol": 4.3}, "in_plane_intensity_km_per_mol": {"PBEsol": 17}, "bond_Å": {"r²SCAN+rVV10": 1.081, "rev-vdW-DF2": 1.089, "PBEsol": 1.091}, "force_constant_eV_per_Å2": 33.8}, {"assignment": "antisymmetric C–H stretch of CH₃ on N", "at": "C132", "modes": 1, "harmonic_per_cm": {"r²SCAN+rVV10": 3110, "rev-vdW-DF2": 3031, "PBEsol": 3036}, "with_anharmonicity_per_cm": 2975, "harmonic_with_D_per_cm": 2300, "normal_intensity_km_per_mol": {"r²SCAN+rVV10": 9.6, "rev-vdW-DF2": 9.2, "PBEsol": 6.9}, "in_plane_intensity_km_per_mol": {"PBEsol": 9.3}, "bond_Å": {"r²SCAN+rVV10": 1.09, "rev-vdW-DF2": 1.099, "PBEsol": 1.101}, "force_constant_eV_per_Å2": 30.1}, {"assignment": "antisymmetric C–H stretch of CH₃ on N", "at": "C132 C134", "modes": 3, "harmonic_per_cm": {"r²SCAN+rVV10": 3027, "rev-vdW-DF2": 2949, "PBEsol": 2947}, "range_per_cm": [3003, 3044], "with_anharmonicity_per_cm": 2898, "harmonic_with_D_per_cm": 2240, "normal_intensity_km_per_mol": {"r²SCAN+rVV10": 4.2, "rev-vdW-DF2": 4.8, "PBEsol": 2.8}, "in_plane_intensity_km_per_mol": {"PBEsol": 120}, "bond_Å": {"r²SCAN+rVV10": 1.099, "rev-vdW-DF2": 1.107, "PBEsol": 1.11}, "force_constant_eV_per_Å2": 28.2}, {"assignment": "symmetric C–H stretch of CH₃ on N", "at": "C132 C134", "modes": 2, "harmonic_per_cm": {"r²SCAN+rVV10": 2960, "rev-vdW-DF2": 2880, "PBEsol": 2891}, "range_per_cm": [2956, 2961], "with_anharmonicity_per_cm": 2827, "harmonic_with_D_per_cm": 2126, "normal_intensity_km_per_mol": {"r²SCAN+rVV10": 38, "rev-vdW-DF2": 34, "PBEsol": 35}, "in_plane_intensity_km_per_mol": {"PBEsol": 90}, "bond_Å": {"r²SCAN+rVV10": 1.099, "rev-vdW-DF2": 1.108, "PBEsol": 1.109}, "force_constant_eV_per_Å2": 28.1}, {"assignment": "Hf–H stretch of HfH on five C, N and O", "at": "Hf112", "modes": 1, "harmonic_per_cm": {"r²SCAN+rVV10": 1558, "rev-vdW-DF2": 1516, "PBEsol": 1513}, "with_anharmonicity_per_cm": 1513, "harmonic_with_D_per_cm": 1113, "normal_intensity_km_per_mol": {"r²SCAN+rVV10": 110, "rev-vdW-DF2": 110, "PBEsol": 120}, "in_plane_intensity_km_per_mol": {"PBEsol": 650}, "bond_Å": {"r²SCAN+rVV10": 1.894, "rev-vdW-DF2": 1.905, "PBEsol": 1.91}, "force_constant_eV_per_Å2": 8.7}, {"assignment": "antisymmetric deformation of CH₃ on N", "at": "C132 C134", "modes": 3, "harmonic_per_cm": {"r²SCAN+rVV10": 1489, "rev-vdW-DF2": 1444, "PBEsol": 1423}, "range_per_cm": [1476, 1508], "harmonic_with_D_per_cm": 1070, "normal_intensity_km_per_mol": {"r²SCAN+rVV10": 8.5, "rev-vdW-DF2": 8.1, "PBEsol": 11}, "in_plane_intensity_km_per_mol": {"PBEsol": 13}}, {"assignment": "bend of CH on two C and Hf", "at": "C113 C114 C115 C116 C117", "share_percent": 56, "mixed_with": "C–C stretch of CH on two C and Hf (35%)", "modes": 2, "harmonic_per_cm": {"r²SCAN+rVV10": 1461, "rev-vdW-DF2": 1423, "PBEsol": 1423}, "range_per_cm": [1457, 1464], "normal_intensity_km_per_mol": {"r²SCAN+rVV10": 1.8, "rev-vdW-DF2": 1.8, "PBEsol": 0.0}, "in_plane_intensity_km_per_mol": {"PBEsol": 15}}, {"assignment": "umbrella of CH₃ on N", "at": "C132 C134", "modes": 2, "harmonic_per_cm": {"r²SCAN+rVV10": 1454, "rev-vdW-DF2": 1414, "PBEsol": 1390}, "range_per_cm": [1427, 1455], "harmonic_with_D_per_cm": 1105, "normal_intensity_km_per_mol": {"r²SCAN+rVV10": 0.7, "rev-vdW-DF2": 0.7, "PBEsol": 1.6}, "in_plane_intensity_km_per_mol": {"PBEsol": 6.4}}, {"assignment": "antisymmetric deformation of CH₃ on N", "at": "C134", "modes": 1, "harmonic_per_cm": {"r²SCAN+rVV10": 1428, "rev-vdW-DF2": 1390, "PBEsol": 1359}, "harmonic_with_D_per_cm": 1025, "normal_intensity_km_per_mol": {"r²SCAN+rVV10": 0.3, "rev-vdW-DF2": 0.3, "PBEsol": 0.4}, "in_plane_intensity_km_per_mol": {"PBEsol": 7.0}}, {"assignment": "C–C stretch of CH on two C and Hf", "at": "C114 C115 C116 C117", "share_percent": 72, "modes": 2, "harmonic_per_cm": {"r²SCAN+rVV10": 1394, "rev-vdW-DF2": 1363, "PBEsol": 1377}, "range_per_cm": [1388, 1395], "harmonic_with_D_per_cm": 1366, "normal_intensity_km_per_mol": {"r²SCAN+rVV10": 0.2, "rev-vdW-DF2": 0.2, "PBEsol": 0.2}, "in_plane_intensity_km_per_mol": {"PBEsol": 1.0}, "bond_Å": {"r²SCAN+rVV10": 1.416, "rev-vdW-DF2": 1.422, "PBEsol": 1.419}, "force_constant_eV_per_Å2": 29.0}, {"assignment": "rock of CH₃ on N", "at": "C132 C134", "share_percent": 52, "mixed_with": "N–C stretch of CH₃ on N (18%); antisymmetric deformation of CH₃ on N (17%)", "modes": 1, "harmonic_per_cm": {"r²SCAN+rVV10": 1286, "rev-vdW-DF2": 1247, "PBEsol": 1251}, "normal_intensity_km_per_mol": {"r²SCAN+rVV10": 7.1, "rev-vdW-DF2": 7.4, "PBEsol": 13}, "in_plane_intensity_km_per_mol": {"PBEsol": 20}}, {"assignment": "bend of CH on two C and Hf", "at": "C113 C114 C115 C116 C117", "modes": 1, "harmonic_per_cm": {"r²SCAN+rVV10": 1274, "rev-vdW-DF2": 1237, "PBEsol": 1221}, "harmonic_with_D_per_cm": 1000, "normal_intensity_km_per_mol": {"r²SCAN+rVV10": 0.1, "rev-vdW-DF2": 0.2, "PBEsol": 0.4}}, {"assignment": "antisymmetric N–C stretch of CH₃ on N", "at": "C132 C134", "share_percent": 65, "mixed_with": "rock of CH₃ on N (20%)", "modes": 1, "harmonic_per_cm": {"r²SCAN+rVV10": 1181, "rev-vdW-DF2": 1151, "PBEsol": 1171}, "in_plane_intensity_km_per_mol": {"PBEsol": 1.5}, "bond_Å": {"r²SCAN+rVV10": 1.45, "rev-vdW-DF2": 1.455, "PBEsol": 1.446}, "force_constant_eV_per_Å2": 20.3}, {"assignment": "C–C stretch of CH on two C and Hf", "at": "C114 C115 C116 C117", "share_percent": 60, "modes": 1, "harmonic_per_cm": {"r²SCAN+rVV10": 1149, "rev-vdW-DF2": 1124, "PBEsol": 1135}, "harmonic_with_D_per_cm": 1089, "normal_intensity_km_per_mol": {"r²SCAN+rVV10": 0.3, "rev-vdW-DF2": 0.3, "PBEsol": 0.4}, "in_plane_intensity_km_per_mol": {"PBEsol": 0.1}, "bond_Å": {"r²SCAN+rVV10": 1.416, "rev-vdW-DF2": 1.422, "PBEsol": 1.419}, "force_constant_eV_per_Å2": 29.0}, {"assignment": "rock of CH₃ on N", "at": "C132 C134", "modes": 1, "harmonic_per_cm": {"r²SCAN+rVV10": 1147, "rev-vdW-DF2": 1112, "PBEsol": 1097}, "harmonic_with_D_per_cm": 924, "normal_intensity_km_per_mol": {"r²SCAN+rVV10": 0.2, "rev-vdW-DF2": 0.0, "PBEsol": 0.0}}, {"assignment": "rock of CH₃ on N", "at": "C132 C134", "modes": 2, "harmonic_per_cm": {"r²SCAN+rVV10": 1081, "rev-vdW-DF2": 1046, "PBEsol": 1034}, "range_per_cm": [1079, 1093], "harmonic_with_D_per_cm": 831, "in_plane_intensity_km_per_mol": {"PBEsol": 1.5}}, {"assignment": "bend of CH on two C and Hf", "at": "C113 C114 C115 C116 C117", "share_percent": 74, "mixed_with": "C–C stretch of CH on two C and Hf (17%)", "modes": 2, "harmonic_per_cm": {"r²SCAN+rVV10": 1076, "rev-vdW-DF2": 1047, "PBEsol": 1039}, "range_per_cm": [1076, 1086]}, {"assignment": "Si–O stretch of O on Hf and Si", "at": "O98", "share_percent": 71, "mixed_with": "Hf–O stretch of O on Hf and Si (20%)", "modes": 1, "harmonic_per_cm": {"r²SCAN+rVV10": 1050, "rev-vdW-DF2": 1015, "PBEsol": 1025}, "harmonic_with_D_per_cm": 1046, "bond_Å": {"r²SCAN+rVV10": 1.606, "rev-vdW-DF2": 1.619, "PBEsol": 1.616}, "force_constant_eV_per_Å2": 26.3}, {"assignment": "bend of CH on two C and Hf", "at": "C113 C114 C115 C116 C117", "share_percent": 60, "mixed_with": "C–C stretch of CH on two C and Hf (33%)", "modes": 2, "harmonic_per_cm": {"r²SCAN+rVV10": 1030, "rev-vdW-DF2": 1002, "PBEsol": 1000}, "range_per_cm": [1027, 1033], "harmonic_with_D_per_cm": 782, "normal_intensity_km_per_mol": {"r²SCAN+rVV10": 1.7, "rev-vdW-DF2": 6.7, "PBEsol": 1.1}}, {"assignment": "bend of OH on Si", "at": "O100 O105", "share_percent": 47, "mixed_with": "Si–O stretch of OH on Si (31%); motion of the slab's own bonds (18%)", "modes": 1, "harmonic_per_cm": {"r²SCAN+rVV10": 1000, "rev-vdW-DF2": 981, "PBEsol": 992}, "normal_intensity_km_per_mol": {"r²SCAN+rVV10": 0.8, "rev-vdW-DF2": 0.1, "PBEsol": 0.2}}, {"assignment": "Si–O stretch of OH on Si", "at": "O105", "share_percent": 48, "mixed_with": "bend of OH on Si (29%); motion of the slab's own bonds (20%)", "modes": 1, "harmonic_per_cm": {"r²SCAN+rVV10": 986, "rev-vdW-DF2": 964, "PBEsol": 975}, "bond_Å": {"r²SCAN+rVV10": 1.614, "rev-vdW-DF2": 1.626, "PBEsol": 1.62}, "force_constant_eV_per_Å2": 28.2}, {"assignment": "symmetric N–C stretch of CH₃ on N", "at": "C134", "share_percent": 78, "modes": 1, "harmonic_per_cm": {"r²SCAN+rVV10": 958, "rev-vdW-DF2": 937, "PBEsol": 952}, "harmonic_with_D_per_cm": 842, "bond_Å": {"r²SCAN+rVV10": 1.456, "rev-vdW-DF2": 1.46, "PBEsol": 1.451}, "force_constant_eV_per_Å2": 19.4}, {"assignment": "bend of CH on two C and Hf", "at": "C113 C114 C115 C116 C117", "share_percent": 65, "mixed_with": "bend of OH on Si (17%)", "modes": 3, "harmonic_per_cm": {"r²SCAN+rVV10": 923, "rev-vdW-DF2": 895, "PBEsol": 898}, "range_per_cm": [907, 933]}, {"assignment": "Si–O stretch of OH on Si", "at": "O100", "share_percent": 74, "mixed_with": "motion of the slab's own bonds (16%)", "modes": 1, "harmonic_per_cm": {"r²SCAN+rVV10": 914, "rev-vdW-DF2": 882, "PBEsol": 897}, "harmonic_with_D_per_cm": 920, "bond_Å": {"r²SCAN+rVV10": 1.628, "rev-vdW-DF2": 1.642, "PBEsol": 1.636}, "force_constant_eV_per_Å2": 26.2}, {"assignment": "skeletal bend at CH on two C and Hf", "at": "C113 C114 C115 C116", "share_percent": 49, "mixed_with": "bend of CH on two C and Hf (24%); skeletal bend at HfH on five C, N and O (21%)", "modes": 2, "harmonic_per_cm": {"r²SCAN+rVV10": 861, "rev-vdW-DF2": 833, "PBEsol": 827}}, {"assignment": "bend of CH on two C and Hf", "at": "C113 C114 C115 C116 C117", "modes": 3, "harmonic_per_cm": {"r²SCAN+rVV10": 827, "rev-vdW-DF2": 799, "PBEsol": 798}, "range_per_cm": [811, 836], "harmonic_with_D_per_cm": 641}, {"assignment": "bend of HfH on five C, N and O", "at": "Hf112", "share_percent": 60, "mixed_with": "torsion of OH on Si (21%)", "modes": 1, "harmonic_per_cm": {"r²SCAN+rVV10": 764, "rev-vdW-DF2": 743, "PBEsol": 791}, "harmonic_with_D_per_cm": 545}, {"assignment": "skeletal bend at CH on two C and Hf", "at": "C113 C114 C115 C116", "share_percent": 72, "modes": 2, "harmonic_per_cm": {"r²SCAN+rVV10": 628, "rev-vdW-DF2": 607, "PBEsol": 614}, "normal_intensity_km_per_mol": {"r²SCAN+rVV10": 0.2, "rev-vdW-DF2": 0.3, "PBEsol": 0.3}}, {"assignment": "torsion of OH on Si", "at": "O100 O105", "share_percent": 66, "coupling_percent": 8, "modes": 1, "harmonic_per_cm": {"r²SCAN+rVV10": 571, "rev-vdW-DF2": 560, "PBEsol": 583}, "harmonic_with_D_per_cm": 411}, {"assignment": "Hf–N stretch of N on two C and Hf", "at": "N133", "share_percent": 46, "mixed_with": "rock of CH₃ on N (21%); symmetric N–C stretch of CH₃ on N (17%)", "modes": 1, "harmonic_per_cm": {"r²SCAN+rVV10": 541, "rev-vdW-DF2": 528, "PBEsol": 527}, "harmonic_with_D_per_cm": 480, "bond_Å": {"r²SCAN+rVV10": 2.002, "rev-vdW-DF2": 2.013, "PBEsol": 2.0}, "force_constant_eV_per_Å2": 20.3}, {"assignment": "torsion of OH on Si", "at": "O100 O105", "share_percent": 76, "mixed_with": "bend of HfH on five C, N and O (17%)", "coupling_percent": 7, "modes": 1, "harmonic_per_cm": {"r²SCAN+rVV10": 447, "rev-vdW-DF2": 441, "PBEsol": 481}, "harmonic_with_D_per_cm": 324}, {"assignment": "skeletal bend at N on two C and Hf", "at": "N133", "share_percent": 23, "mixed_with": "torsion of CH₃ on N (22%); Hf–N stretch of N on two C and Hf (21%)", "modes": 1, "harmonic_per_cm": {"r²SCAN+rVV10": 333, "rev-vdW-DF2": 326, "PBEsol": 320}, "harmonic_with_D_per_cm": 289, "normal_intensity_km_per_mol": {"r²SCAN+rVV10": 1.2, "rev-vdW-DF2": 1.3, "PBEsol": 1.5}, "in_plane_intensity_km_per_mol": {"PBEsol": 1.6}}, {"assignment": "symmetric Hf–C stretch of CH on two C and Hf", "at": "C113 C114 C115", "share_percent": 38, "mixed_with": "skeletal bend at N on two C and Hf (25%); skeletal bend at HfH on five C, N and O (18%)", "coupling_percent": 5, "modes": 2, "harmonic_per_cm": {"r²SCAN+rVV10": 308, "rev-vdW-DF2": 302, "PBEsol": 304}, "range_per_cm": [302, 312], "harmonic_with_D_per_cm": 285, "bond_Å": {"r²SCAN+rVV10": 2.466, "rev-vdW-DF2": 2.473, "PBEsol": 2.455}, "force_constant_eV_per_Å2": 3.8}], "strongest_left_out_for_their_coupling": ["bend of HfH on five C, N and O"], "agreement": "rev-vdW-DF2's wavenumbers lie a mean 2.7% below r²SCAN+rVV10's, and it agrees on the order of 120 of 120 pairs of bands 20 to 200 cm⁻¹ apart. PBEsol's wavenumbers lie a mean 2.3% below r²SCAN+rVV10's, and it agrees on the order of 118 of 120 pairs of bands 20 to 200 cm⁻¹ apart."}, "difference_spectrum": {"about": "r²SCAN+rVV10's harmonic spectrum of the moving groups alone, after the step less before, for a field along the normal, with Gaussian lines 20 cm⁻¹ wide at half height. These are its largest peaks above 1120 cm⁻¹ that come from the bands given, each as the km/mol of one line of the same height. A band that only shifts makes a loss beside a gain, though one of the two can be too low or too weak to be listed. Gases aren't included. Nor are any groups that were held, whose intensities can change by as much or more, as an adsorbate screens or turns them.", "peaks": [{"per_cm": 3542, "mostly": "O–H stretch of hydrogen-bonded OH on Si"}, {"per_cm": 3459, "mostly": "O–H stretch of hydrogen-bonded OH on Si"}, {"per_cm": 3232, "loss": 3.4, "mostly": "C–H stretch of CH on two C and Hf"}, {"per_cm": 3111, "gain": 5.0, "mostly": "antisymmetric C–H stretch of CH₃ on N"}, {"per_cm": 2992, "loss": 42, "mostly": "antisymmetric C–H stretch of CH₃ on N"}, {"per_cm": 2964, "gain": 18, "mostly": "symmetric C–H stretch of CH₃ on N"}, {"per_cm": 2946, "mostly": "symmetric C–H stretch of CH₃ on N"}, {"per_cm": 2596, "mostly": "O–H stretch of hydrogen-bonded OH on Si"}, {"per_cm": 1558, "gain": 110, "mostly": "Hf–H stretch of HfH on five C, N and O"}, {"per_cm": 1286, "mostly": "rock of CH₃ on N"}, {"per_cm": 1187, "mostly": "bend of OH on Si"}, {"per_cm": 1160, "mostly": "rock of CH₃ on N"}], "held_groups": "By PBEsol's forces in fields of ±0.1 V/Å, and with each bond as a local mode, the held bonds' stretches' summed normal intensity goes from 14 to 24 km/mol for 5 O–H."}, "run_times": ["r²SCAN+rVV10 relaxation in VASP, after a rough warm-up in PBEsol, 2 runs (132 to 140 atoms): 3,908 to 4,041 s each on 32 vCPUs (AMD EPYC, Intel Xeon).", "r²SCAN+rVV10 force constants and dipole derivatives by finite differences in VASP, after a rough warm-up in PBEsol, 23 runs (132 to 140 atoms): 1,322 to 13,521 s each on 32 vCPUs (AMD EPYC, Intel Xeon).", "rev-vdW-DF2 relaxation in VASP, after a rough warm-up in PBEsol, 2 runs (132 to 140 atoms): 1,689 to 4,166 s each on 16 vCPUs (AMD EPYC).", "rev-vdW-DF2 force constants and dipole derivatives by finite differences in VASP, after a rough warm-up in PBEsol, 15 runs (132 to 140 atoms): 1,226 to 9,752 s each on 16 vCPUs (AMD EPYC, Intel Xeon).", "PBEsol relaxation in VASP, after a rough warm-up in PBEsol, 2 runs (132 to 140 atoms): 1,653 to 2,121 s each on 16 vCPUs (AMD EPYC, Intel Xeon).", "PBEsol force constants and dipole derivatives by finite differences in VASP, after a rough warm-up in PBEsol, 15 runs (132 to 140 atoms): 599 to 7,227 s each on 16 vCPUs (AMD EPYC, Intel Xeon).", "PBEsol Born charges by perturbation theory in VASP, after a rough warm-up in PBEsol, 2 runs (132 to 140 atoms): 4,754 to 6,871 s each on 16 vCPUs (AMD EPYC).", "PBEsol forces in two fields along the normal in VASP, after a rough warm-up in PBEsol, 2 runs (132 to 140 atoms): 453 to 495 s each on 16 vCPUs (AMD EPYC, Intel Xeon)."]}